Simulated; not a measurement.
{"series": "A radical breaks one of a surface atom's bonds (the etchant: Br; the surface: Ge(110), with one H on each top Ge atom; the site: 1; the atom's end groups at first: Br; the atom that the radical attacks: the reacting one; the kind of bond: one to the solid; the earlier steps' gas: HBr)", "what_changes": "the number of earlier steps on that atom, and where an atom has unlike bonds the one that breaks", "about": "These values are gathered from the members' own records, and the series may have further members that aren't given here. A pair of members is compared in the methods that have both. The methods disagree on it if two put it in opposite orders, each by more than any stated margin, and it's otherwise too close to tell if one is within that margin. Signs are counted likewise. A percentage is null where the mean size is within the margin. Agreement between methods doesn't show that they're right.", "quantities": [{"quantity": "the reaction energy, in eV", "methods_and_checks": [{"for": ["0, (*Ge)(*GeH)₂GeBr, bond to *Ge (a back bond)", "1, (*Ge)(*GeH)GeBr₂, bond to *GeH (a chain bond)"], "about": "Plane-wave PAW DFT on slabs in the DFT code, with no zero-point terms. A learned potential proposed the structures, r²SCAN+rVV10 converged them, and any other method is a single point on those. For five abstractions of H from silanes and germane by H or Br atoms in the gas, whose measured activation energies are 0.03 to 0.22 eV, r²SCAN+rVV10 and HSE06-D3(BJ) gave no barrier, and CCSD(T) on r²SCAN+rVV10's paths was 67% too low, so all missed our mark. The highest step of one atom's removal didn't predict the measured activation energies of eight whole etches of Si and SiO₂, and missed our mark. Three of those, all by halogens or their atoms, had a stage for which no path to a stable product was found, and the other five were off by 0.8 eV on average (about 80%). RPBE has no dispersion term, so can put a state that dispersion binds, as it does a large adsorbed molecule, far too high. The methods' agreement is therefore also counted without it."}, {"for": ["1, (*Ge)(*GeH)GeBr₂, bond to *Ge (a back bond)"], "about": "Plane-wave PAW DFT on slabs in the DFT code, with no zero-point terms. A learned potential proposed the structures, r²SCAN+rVV10 converged them, and any other method is a single point on those. For five abstractions of H from silanes and germane by H or Br atoms in the gas, whose measured activation energies are 0.03 to 0.22 eV, r²SCAN+rVV10 and HSE06-D3(BJ) gave no barrier, and CCSD(T) on r²SCAN+rVV10's paths was 67% too low, so all missed our mark. The highest step of one atom's removal didn't predict the measured activation energies of eight whole etches of Si and SiO₂, and missed our mark. Three of those, all by halogens or their atoms, had a stage for which no path to a stable product was found, and the other five were off by 0.8 eV on average (about 80%). RPBE has no dispersion term, so can put a state that dispersion binds, as it does a large adsorbed molecule, far too high. The methods' agreement is therefore also counted without it. A value “on a cluster” is a hybrid's on the slab, corrected to the named method on a cluster that is cut from it, and so isn't independent of that hybrid's."}], "members": [{"member": "0, (*Ge)(*GeH)₂GeBr, bond to *Ge (a back bond)", "note": "Its own record lists a doubt.", "r²SCAN+rVV10": -1.19, "HSE06-D3(BJ)": -1.12, "rev-vdW-DF2": -1.25, "RPBE": -0.91}, {"member": "1, (*Ge)(*GeH)GeBr₂, bond to *Ge (a back bond)", "note": "Its own record lists a doubt. Earlier steps pressed their atoms into a tight place, and the value includes the relief of any strain there.", "r²SCAN+rVV10": -2.41, "HSE06-D3(BJ)": -2.28, "rev-vdW-DF2": -2.39, "RPBE": -2.4, "ωB97M-V on a cluster": -2.24}, {"member": "1, (*Ge)(*GeH)GeBr₂, bond to *GeH (a chain bond)", "note": "Other bonds changed too, so its value isn't this step's. Earlier steps pressed their atoms into a tight place, and the value includes the relief of any strain there."}], "agreement": {"margin": 0.03, "all methods but RPBE and ωB97M-V on a cluster": {"on_each_member's_sign": {"agree": 2, "disagree": 0}, "on_each_pair's_order": {"agree": 1, "disagree": 0}}, "all methods": {"on_each_member's_sign": {"agree": 2, "disagree": 0}, "on_each_pair's_order": {"agree": 1, "disagree": 0}}, "HSE06-D3(BJ) against r²SCAN+rVV10": {"on_each_member's_sign": {"agree": 2, "disagree": 0}, "on_each_pair's_order": {"agree": 1, "disagree": 0}, "mean_difference": 0.1, "mean_absolute_difference_as_percent_of_the_mean_size": 5.6, "mean_absolute_difference_in_changes_between_members_as_percent_of_their_mean_size": 4.9}, "rev-vdW-DF2 against r²SCAN+rVV10": {"on_each_member's_sign": {"agree": 2, "disagree": 0}, "on_each_pair's_order": {"agree": 1, "disagree": 0}, "mean_difference": -0.02, "mean_absolute_difference_as_percent_of_the_mean_size": 2.2, "mean_absolute_difference_in_changes_between_members_as_percent_of_their_mean_size": 6.6}, "RPBE against r²SCAN+rVV10": {"on_each_member's_sign": {"agree": 2, "disagree": 0}, "on_each_pair's_order": {"agree": 1, "disagree": 0}, "mean_difference": 0.145, "mean_absolute_difference_as_percent_of_the_mean_size": 8.1, "mean_absolute_difference_in_changes_between_members_as_percent_of_their_mean_size": 22.1}}}]}